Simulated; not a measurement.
{"formula": "Sr3MgSb2O9", "space_group": "P-3m1", "property": "orbital make-up of the electronic states", "method": {"name": "r²SCAN, with Löwdin's projections of the states", "program": "our DFT code", "known_error": "In our tests on 61 crystals, our DFT code and VASP agreed within 0.05 eV on a centre and 1 point on a share nine times in ten, but another choice of orbitals often changes a share by 10 to 60% of itself, and typically moves a centre by 0.1 eV, or by 0.3 for an early metal's d and 0.7 for a metal's p."}, "notes": ["Our DFT code projects the states on free atoms' orbitals, made orthogonal by Löwdin's method, and our own script averages over energy, so counts and shares are approximate.", "A shell's centre is the mean energy of the middle 80% of its filled states, over all its element's atoms, and its marks are the means around their 10% and 90% points. Its count includes its share of the bonds, so a formally empty shell has one too.", "What a shell has below the lowest energy that is counted, as in the 2s bands of N, O and F, is left out, so its count can be short.", "Energies are from the valence-band top, and states are counted down to −12 eV, or −17 for Sb 5s. A shell may have gaps between its marks, so its centre is a mean and needn't be a level. Weight in a distant band can pull a mark far out, and the centre too.", "The shares of the highest filled and the lowest empty state are means over any states that are degenerate with them. Those within 0.3 eV can differ, since a flatter band nearby can outweigh that state.", "The rest of the states lies in shells that aren't named, such as most elements' outer s, or in no orbital, as between the atoms. Most metals' empty p shells aren't projected on, so their neighbours' counts and shares take in part of that weight.", "The empty d shell of Sr is projected on for the shares, and not for the counts.", "The d shell of Sr is wide enough to take in part of the neighbours' states, so its weight in the filled states can be too high.", "These states are calculated without spin–orbit coupling, which would split Sb 5p.", "The remaining notes are on the crystal's structure and ground state.", "The gap in r²SCAN is typically 20 to 30% too narrow, by our tests."], "structure": {"cell": {"a": 5.638, "c": 6.935}, "sites": [["Sr", "1a", 0, 0, 0], ["Sr", "2d", "1/3", "2/3", 0.3481], ["Mg", "1b", 0, 0, 0.5], ["Sb", "2d", "1/3", "2/3", 0.8264], ["O", "3e", 0.5, 0, 0], ["O", "6i", 0.1687, 0.8313, 0.674]], "relaxed_in": "r²SCAN", "starting_structure": "a calculated one from the Alexandria database"}, "values": {"filled_shells": {"Sb 5s": {"electrons_per_atom": 0.6, "centre_eV": -8.2, "lower_mark_eV": -9.7, "upper_mark_eV": -5.9}, "Sb 5p": {"electrons_per_atom": 1.0, "centre_eV": -4.75, "lower_mark_eV": -6.9, "upper_mark_eV": -2.6}, "O 2p": {"electrons_per_atom": 5.2, "centre_eV": -2.17, "lower_mark_eV": -5.2, "upper_mark_eV": -0.6}}, "shares_within_0.3_eV_of_the_valence_band_top_percent": {"O 2p": 97, "Sr 4d": 2, "the rest": 1}, "shares_within_0.3_eV_of_the_conduction_band_bottom_percent": {"Sb 5s": 41, "O 2p": 21, "Sb 5p": 9, "the rest": 29}, "shares_of_the_highest_filled_state_percent": {"O 2p": 99, "the rest": 1}, "shares_of_the_lowest_empty_state_percent": {"Sb 5s": 41, "O 2p": 17, "Sb 5p": 9, "the rest": 32}}, "ground_state": {"method": "r²SCAN", "program": "our DFT code", "energy_above_hull_meV_per_atom": 0, "magnetic_order": "none"}, "run_times": {"this_property": ["Our DFT code, r²SCAN single point with density of states, 2 runs (15 atoms, 100 k-points, 1,152-point k-mesh for the density of states): 11 to 16 s each on 16 vCPUs (AMD EPYC).", "Of these, the runs added for the analysis of the shells (methods run: r²SCAN) used 2.9 vCPU-minutes.", "Of these, the runs added for the analysis of the band edges (methods run: r²SCAN) used 4.3 vCPU-minutes.", "A calculation may also rest on runs that weren't added for it."]}}